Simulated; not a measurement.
{"formula": "Cs2TlMo3F12", "space_group": "C2/m", "property": "magnetic ordering temperature, exchange couplings and magnons", "method": {"name": "r²SCAN+U (U = 2.7 eV on Mo) fit to collinear orders' energies, with a classical Monte Carlo", "program": "The DFT code and UppASD 6.0.2", "known_error": "On oxides and fluorides with a U it was mostly too low, and came within a quarter of the measured ordering temperature for 7 of 9 in our first test but only 1 of 11 in a second, where it gave 0.1 to 2 times the measured one, and it was far too high for a ferromagnetic iodide."}, "notes": ["The couplings are from the energies of collinear orders, with the relaxed crystal held. 15 runs were made, in cells of up to 36 atoms. The k-meshes have 18 to 27 points.", "The Curie–Weiss temperature is much rougher than an ordering temperature, and can have the wrong sign where couplings compete.", "A coupling's neighbours are the number of such pairs that an atom of its first site has, on average.", "With the same couplings, quantum spins S would have mean-field and Curie–Weiss temperatures (S + 1)/S times as large as these classical ones.", "With a U the couplings and magnons may still be too strong. Classical spins order too low, which can hide that in the temperature.", "An element's sites are numbered as they come in the structure.", "The values leave out spin–orbit coupling.", "The remaining notes are on the crystal's structure and ground state.", "The gap in r²SCAN+U may be too narrow, but a U on Mo or W can also open a gap in a crystal that is really a metal.", "r²SCAN+U can choose the wrong magnetic order, or give one to a crystal that really has none."], "caution": "Some of these results are doubtful; see the notes after them.", "values": {"curie_temperature_K": 3.3, "mean_field_temperature_K": 12, "curie_weiss_temperature_K": -14, "model_keeps_the_order": true, "magnon_bandwidth_meV": 3.3, "mean_spins_with_what_they_induce_μB": {"Mo2": 3.0, "Mo1": 3.0}, "chief_couplings": [{"pair": "Mo2–Mo2", "distance_Å": 3.89, "neighbours": 2, "spins": "parallel", "J_meV": -0.29}, {"pair": "Mo2–Mo2", "distance_Å": 6.83, "neighbours": 2, "spins": "parallel", "J_meV": 0.03}, {"pair": "Mo2–Mo1", "distance_Å": 3.93, "neighbours": 2, "spins": "opposed", "J_meV": -1.23}]}, "structure": {"cell": {"a": 13.623, "b": 7.776, "c": 8.196, "beta": 126.83}, "sites": [["Cs", "4i", 0.3996, 0, 0.6659], ["Tl", "2a", 0, 0, 0], ["Mo", "2c", 0, 0, 0.5], ["Mo", "4e", 0.25, 0.25, 0], ["F", "4i", 0.1152, 0, 0.419], ["F", "4i", 0.2583, 0, 0.1003], ["F", "8j", 0.0997, 0.2007, 0.7019], ["F", "8j", 0.1283, 0.3029, 0.0583]], "relaxed_in": "r²SCAN+U (U = 2.7 eV on Mo)", "starting_structure": "a calculated one from the Alexandria database"}, "ground_state": {"method": "r²SCAN+U", "program": "dft", "energy_above_hull_meV_per_atom": 6, "magnetic_order": "ferrimagnetic"}, "notes_on_the_results": {"notes": ["They are fitted to E = −Σ J e·e over pairs of unit vectors, so a positive J favours parallel spins. There are 7 couplings, out to 7.8 Å, which take in those of longer bonds. Of the couplings, 4 are too small to tell from none, and taken as none. The fit has no separate term for one bond within that reach, at 7.78 Å, so its coupling is either missing or taken in by others. The fit misses the energies by 0.02 meV per spin, where those energies span 3.3 meV per spin.", "All of one atom's couplings add up to: Mo2 +1.93, Mo1 +4.93 meV. In such a sum each counts as positive where it favours this order. In the model, parallel spins lie 3.3 meV per spin above this order, with the structure held.", "In the model this order is stable against every small turn, so no spiral, canting or other order lies lower.", "In one direction its order has next to no stiffness, since its layers or chains are hardly coupled or since couplings cancel, and a lone layer or chain of such spins never quite orders. So the Monte Carlo's figure is only an estimate: the temperature at which the order spreads across the finite sample that was simulated, or across one of its layers. Whether and where the real crystal orders would depend on its anisotropy and on quantum fluctuations, which are left out. In a ferrimagnet the Curie–Weiss temperature describes only the susceptibility far above the transition, and says little about the transition itself.", "The magnons are from linear spin-wave theory without anisotropy, and some spins twist almost freely, at least in one direction, so no stiffness is given for the long waves.", "The remaining notes are on the crystal's structure and ground state.", "The crystal's relaxation began in space group R-3m with 18 atoms in the primitive cell, and didn't keep that symmetry."]}, "run_times": {"this_property": ["r²SCAN+U single point, 2 runs (18 atoms, 3×3×3 k-mesh, spin-polarised): 22 to 23 s each on 4 vCPUs (Intel Xeon).", "r²SCAN+U single point, 13 runs (spin-polarised): from 9 s (18 atoms, 3×3×3 k-mesh) to 35 s (36 atoms, 18 k-points) on 16 vCPUs, summing to 4.5 min.", "UppASD, classical Heisenberg Monte Carlo temperature scan with the model's ground state and spin waves (3 spins and 8 couplings per cell, supercells of some thousands of spins): 28 s on 16 vCPUs (AMD EPYC).", "Together these used 83 vCPU-minutes."]}}